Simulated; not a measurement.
{"formula": "LiHgNpO5", "space_group": "C2/c", "property": "Bader charges", "method": {"name": "r²SCAN, with Bader's analysis of the density", "program": "our DFT code", "known_error": "In our tests on over 100 crystals, our DFT code's and VASP's mean charges of an element differed by 0.01 e in the median, and by about 0.3 e at most, in perchlorates, where our DFT code's match a calculation with all the electrons."}, "notes": ["Sites are numbered by element in the order of the structure's list, and are given only where an element's atoms differ by 0.05 e or more.", "A Bader charge is not an oxidation state: in a salt it's usually smaller, and in an alloy it also counts how the atoms share the space.", "Our own script averages the atoms' charges, and gives any maximum of the density on a bond between two like atoms of a non-metal or metalloid to those atoms.", "The values leave out spin–orbit coupling.", "The remaining notes are on the crystal's structure and ground state.", "Where empty 5f levels set the gap, that in r²SCAN can be far narrower than a hybrid functional's, and we haven't tested it against measurement.", "With spin–orbit coupling a gap in r²SCAN is usually too narrow, so it needn't be nearer the real one than the gap without."], "structure": {"cell": {"a": 6.449, "b": 10.279, "c": 7.726, "beta": 112}, "sites": [["Li", "4e", 0, 0.0372, 0.25], ["Hg", "4e", 0, 0.4315, 0.25], ["Np", "4c", 0.25, 0.25, 0], ["O", "4e", 0, 0.6835, 0.25], ["O", "8f", 0.0416, 0.1669, 0.0672], ["O", "8f", 0.2312, 0.4285, 0.1346]], "relaxed_in": "r²SCAN", "starting_structure": "a calculated one from the Alexandria database"}, "values": {"mean_charges_e": {"Li": 0.91, "Hg": 1.05, "Np": 2.97, "O": -0.99}, "charges_of_unlike_sites_e": {"O1": -1.02, "O2": -0.92, "O3": -1.04}, "mean_basin_volumes_Å3": {"Li": 3.3, "Hg": 23.2, "Np": 13.3, "O": 15.8}}, "ground_state": {"method": "r²SCAN", "program": "our DFT code", "energy_above_hull_meV_per_atom": 34, "magnetic_order": "none"}, "run_times": {"this_property": ["Our DFT code, r²SCAN single point with Bader charges (16 atoms, 180 k-points): 13 s on 16 vCPUs (AMD EPYC)."]}}